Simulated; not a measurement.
{"formula": "Sr3N2", "space_group": "Ia-3", "property": "effective masses", "method": {"name": "r²SCAN without spin–orbit coupling or phonons, as the bare bands' conductivity masses, averaged over each edge's carriers at 300 K", "program": "The DFT code and BoltzTraP2 26.3.1"}, "notes": ["The distance to the next band is the least at one k-point, among the states within 0.1 eV of the edge."], "caution": "Some of these results are doubtful; see the notes after them.", "structure": {"cell": {"a": 12.257}, "sites": [["Sr", "48e", 0.095, 0.1395, 0.6331], ["N", "8a", 0, 0, 0], ["N", "24d", 0.2933, 0, 0.25]], "relaxed_in": "r²SCAN", "starting_structure": "a calculated one from the Materials Project"}, "values": {"electron_mass_mₑ": 0.27, "electron_density_of_states_mass_mₑ": 0.26, "effective_density_of_conduction_states_at_300_K_per_cm3": 3.4e+18, "conduction_bottom_at": "Γ", "distance_to_the_next_conduction_band_eV": 1.56, "hole_mass_mₑ": 4.2, "hole_density_of_states_mass_mₑ": 8.3, "effective_density_of_valence_states_at_300_K_per_cm3": 6e+20, "valence_top_at": "Γ", "distance_to_the_next_valence_band_eV": 0.0}, "ground_state": {"method": "r²SCAN", "program": "dft", "energy_above_hull_meV_per_atom": 20, "magnetic_order": "none"}, "notes_on_the_results": {"notes": ["Three bands meet at the valence top, to within 5 meV.", "The gap of these bands, 0.71 eV, is well under HSE06's with spin–orbit coupling, 1.19, so a light band's mass is probably too light.", "The remaining notes are on the crystal's structure and ground state.", "At its size, the gap in r²SCAN is typically 20 to 40% too narrow, by our tests, and can be under half the real one."], "on_the_method": {"known_error": "We have no test on bands as narrow as its holes', whose masses depend strongly on the functional, and whose real carriers often hop as small polarons."}}, "run_times": {"this_property": ["r²SCAN single point with band energies, 6 runs (40 atoms, 3×3×3 k-mesh): from 12 s (bands at 8 k-points) to 2.2 min (bands at 320 k-points) on 16 vCPUs (AMD EPYC), summing to 6.1 min.", "BoltzTraP2, band interpolation and Boltzmann transport (40 atoms, 21 bands, 131 irreducible k-points): 10 s on 4 vCPUs (Intel Xeon).", "Together these used 99 vCPU-minutes."]}}